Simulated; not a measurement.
{"material": "amorphous Si₈₀B₂₀ oxide", "family": "silicate glasses and oxynitrides", "design": {"base": "Si", "second": "B", "second_percent": 20, "third": null, "third_percent": 0, "fourth": null, "fourth_percent": 0, "nitrogen": 0}, "nominal_atomic_percent": {"B": 6.9, "O": 65.52, "Si": 27.59}, "method": "One cell of this glass, which learned potentials quenched from the melt and DFT then relaxed. One cell's values scatter about the glass's. Springs kept the hot anions from pairing. So fast a quench leaves more disorder than a real glass has, and the composition may really crystallise or unmix. VASP then calculated the cells in r²SCAN+rVV10 at one k-point, without spin. A learned potential proposes how the ions follow a strain or a field, and directions in which it slides are pinned. That can leave one cell's modulus a fifth too high. The moduli are Voigt's averages, an upper bound. Neighbours are counted within 1.32 times the cation's usual distance to its three nearest anions, and their means are over the cations. The mean bond length averages each kind of bond's median. The formation energy is from the elements' crystals and molecules, with no correction. The electrons' responses are plain r²SCAN's. The spectrum is of independent electrons on a finer mesh, with the empty bands raised by HSE06's shift. Tauc's line is fitted where α is 30,000 to 200,000 per cm, and no gap is given where it ends well below the cells' lowest transitions. The index is at 633 nm, from ε∞ in a finite field, with that spectrum's dispersion.", "check_against_measurements": {"summary": "Against measurements on dense films and bulk glasses of oxides and oxynitrides, this method's mean error, and its root-mean-square error in a change, were: density 1% low and 5% (45 cases); Young's modulus 18% low and 21% (29 cases); index 1% high and 3% (34 cases); dielectric constant κ 3% low and 37% (76 cases); Tauc gap 13% low and 23% (31 cases, and 1 with no value). Over amorphous materials of all sorts, they were 1% high and 2% for 50 bond lengths, and 1% high and 13% for 53 coordination numbers. No formation energy or thermal conductivity was compared.", "properties": {"density": {"bar": "met", "least_change_taken_as_resolved": "12%"}, "Young's modulus": {"bar": "missed, with an error in a change of 21% (23% among films), against a bar of 11% and 64% for predicting no change", "least_change_taken_as_resolved": "26%"}, "refractive index": {"bar": "missed, with an error in a change of 4.1% among films, against a bar of 3.5% and 19% for predicting no change", "least_change_taken_as_resolved": "7%"}, "dielectric constant κ": {"bar": "missed, with an error in a change of 37% (45% among films), against a bar of 15% and 90% for predicting no change", "least_change_taken_as_resolved": "45%"}, "Tauc gap": {"bar": "missed, with an error in a change of 23%, against a bar of 9% and 39% for predicting no change", "least_change_taken_as_resolved": "26%"}, "mean bond length": {"bar": "missed, with an error in a change of 2.7% among films, against a bar of 2% and 22% for predicting no change", "least_change_taken_as_resolved": "4%"}, "mean coordination number": {"bar": "missed, with an error in a change of 13% (15% among films), against a bar of 10% and 69% for predicting no change", "least_change_taken_as_resolved": "17%"}}}, "atoms_in_the_cell": {"B": 8, "O": 68, "Si": 28}, "density_g_per_cm3": 2.296, "youngs_modulus_gpa": 61.736, "mean_coordination": 3.778, "mean_bond_length_angstrom": 1.577, "formation_energy_ev_per_atom": -2.857, "bulk_modulus_gpa": 33.997, "shear_modulus_gpa": 25.781, "failures": [], "structure_from_the_learned_potential": {"cubic_cell_side_angstrom": 11.286, "positions_angstrom": {"B": [[11.019, 0.988, 3.523], [6.221, 8.678, 9.298], [0.601, 4.8, 2.573], [11.04, 9.988, 7.306], [4.108, 2.111, 4.193], [3.977, 9.632, 9.755], [9.663, 10.12, 11.214], [5.885, 0.493, 3.788]], "O": [[0.285, 9.804, 8.554], [0.949, 3.789, 1.723], [9.024, 11.074, 10.48], [6.909, 9.715, 9.776], [6.913, 7.657, 8.727], [0.46, 11.162, 3.192], [3.942, 4.039, 10.435], [9.971, 10.813, 7.164], [9.368, 2.814, 9.06], [8.112, 0.611, 5.614], [1.542, 5.82, 2.595], [3.332, 5.666, 5.662], [10.784, 10.515, 0.63], [9.429, 7.415, 2.238], [9.234, 8.254, 4.751], [2.115, 0.402, 7.725], [0.202, 2.3, 7.675], [10.764, 1.866, 2.518], [8.449, 3.574, 0.168], [1.776, 1.324, 1.248], [5.629, 5.772, 9.803], [7.098, 7.173, 5.73], [5.393, 1.64, 4.303], [4.84, 8.634, 9.404], [3.846, 5.988, 0.735], [10.456, 4.76, 7.36], [1.118, 0.676, 9.82], [4.398, 0.907, 1.26], [3.211, 7.789, 2.367], [0.092, 6.727, 8.739], [7.27, 8.801, 3.023], [3.8, 3.286, 4.793], [7.021, 0.355, 2.993], [2.664, 9.529, 9.405], [8.54, 5.151, 5.038], [0.395, 6.785, 6.052], [2.886, 5.377, 8.238], [4.084, 5.362, 3.195], [2.839, 10.347, 2.415], [6.558, 0.764, 10.767], [2.264, 2.952, 8.976], [8.31, 6.261, 0.233], [4.326, 10.751, 10.427], [0.347, 9.384, 6.246], [5.906, 10.053, 1.161], [3.135, 1.477, 3.481], [9.167, 8.834, 0.01], [10.691, 4.769, 3.323], [9.58, 9.93, 2.799], [9.362, 7.271, 7.15], [6.152, 4.695, 0.766], [2.543, 7.793, 6.951], [0.752, 8.821, 2.229], [5.267, 10.523, 3.823], [1.572, 5.228, 10.397], [9.2, 2.71, 6.497], [7.824, 9.48, 6.666], [5.872, 4.906, 5.07], [10.954, 6.926, 0.09], [10.876, 2.428, 11.252], [10.348, 4.791, 10.187], [7.691, 0.357, 8.249], [8.17, 4.848, 2.448], [1.995, 8.569, 4.502], [7.049, 5.269, 7.442], [10.541, 1.144, 4.773], [8.739, 2.837, 3.971], [4.908, 6.716, 7.413]], "Si": [[1.603, 10.649, 8.947], [3.376, 6.407, 7.097], [6.413, 10.111, 2.688], [6.131, 6.283, 8.36], [9.469, 7.348, 0.612], [3.003, 0.648, 2.095], [4.909, 5.145, 11.118], [9.753, 3.349, 10.535], [8.385, 8.062, 6.118], [7.761, 4.856, 0.892], [2.665, 4.408, 9.509], [10.708, 6.36, 7.294], [4.298, 4.816, 4.694], [0.477, 2.295, 1.312], [9.117, 1.825, 5.167], [9.106, 4.403, 3.682], [5.33, 0.017, 0.27], [3.12, 6.184, 2.191], [11.063, 10.097, 2.172], [8.383, 10.975, 6.932], [2.222, 8.923, 2.933], [1.415, 1.681, 8.533], [8.864, 8.557, 3.227], [7.148, 5.552, 5.805], [7.557, 11.175, 9.801], [0.147, 5.957, 10.164], [10.142, 3.197, 7.678], [1.331, 8.134, 5.91]]}}, "structure_relaxed_by_dft": {"cubic_cell_side_angstrom": 11.236, "positions_angstrom": {"B": [[10.969, 0.978, 3.501], [6.203, 8.643, 9.284], [0.6, 4.787, 2.565], [10.963, 9.947, 7.28], [4.083, 2.1, 4.203], [3.95, 9.581, 9.739], [9.636, 10.09, 11.148], [5.878, 0.503, 3.784]], "O": [[0.238, 9.749, 8.54], [0.942, 3.779, 1.708], [8.992, 11.056, 10.43], [6.881, 9.701, 9.736], [6.906, 7.625, 8.713], [0.482, 11.109, 3.181], [3.934, 3.99, 10.391], [9.904, 10.782, 7.123], [9.281, 2.8, 9.011], [8.038, 0.598, 5.557], [1.54, 5.806, 2.59], [3.322, 5.675, 5.625], [10.767, 10.464, 0.609], [9.401, 7.381, 2.221], [9.2, 8.225, 4.736], [2.076, 0.354, 7.678], [0.178, 2.27, 7.648], [10.707, 1.845, 2.486], [8.406, 3.555, 0.187], [1.776, 1.325, 1.229], [5.616, 5.732, 9.77], [7.057, 7.132, 5.701], [5.379, 1.648, 4.296], [4.822, 8.582, 9.407], [3.813, 5.965, 0.716], [10.406, 4.729, 7.313], [1.115, 0.667, 9.792], [4.392, 0.935, 1.26], [3.24, 7.749, 2.385], [0.115, 6.692, 8.688], [7.242, 8.758, 3.003], [3.758, 3.263, 4.825], [7.009, 0.358, 2.969], [2.63, 9.465, 9.404], [8.52, 5.126, 5.032], [0.4, 6.749, 6.008], [2.885, 5.347, 8.199], [4.075, 5.296, 3.168], [2.849, 10.302, 2.38], [6.533, 0.805, 10.716], [2.271, 2.916, 8.899], [8.263, 6.24, 0.216], [4.3, 10.728, 10.369], [0.333, 9.342, 6.228], [5.882, 10.019, 1.137], [3.116, 1.467, 3.481], [9.129, 8.806, 11.227], [10.646, 4.752, 3.315], [9.552, 9.894, 2.774], [9.32, 7.241, 7.13], [6.113, 4.668, 0.788], [2.53, 7.775, 6.944], [0.772, 8.766, 2.213], [5.253, 10.475, 3.813], [1.561, 5.165, 10.353], [9.127, 2.686, 6.455], [7.764, 9.433, 6.643], [5.848, 4.857, 5.063], [10.916, 6.895, 0.087], [10.828, 2.419, 11.175], [10.28, 4.776, 10.124], [7.633, 0.385, 8.196], [8.129, 4.868, 2.449], [2.008, 8.559, 4.494], [7.045, 5.233, 7.428], [10.476, 1.137, 4.747], [8.677, 2.826, 3.926], [4.905, 6.694, 7.389]], "Si": [[1.57, 10.575, 8.925], [3.372, 6.394, 7.072], [6.387, 10.069, 2.667], [6.125, 6.251, 8.337], [9.427, 7.323, 0.595], [2.996, 0.658, 2.084], [4.884, 5.11, 11.075], [9.69, 3.334, 10.478], [8.341, 8.025, 6.096], [7.719, 4.844, 0.897], [2.661, 4.365, 9.458], [10.664, 6.326, 7.253], [4.274, 4.783, 4.683], [0.472, 2.288, 1.288], [9.044, 1.81, 5.121], [9.067, 4.392, 3.666], [5.309, 0.046, 0.258], [3.117, 6.149, 2.185], [11.04, 10.049, 2.152], [8.318, 10.932, 6.889], [2.239, 8.886, 2.921], [1.404, 1.65, 8.483], [8.836, 8.521, 3.21], [7.123, 5.511, 5.791], [7.527, 11.161, 9.75], [0.153, 5.923, 10.113], [10.072, 3.172, 7.636], [1.328, 8.105, 5.886]]}}, "run_times": ["melt and quench on the learned potential PET-MAD-S 1.6 (with VASP's single points, to correct its pressure), 6 runs (96 to 104 atoms): 5,919 to 7,232 s each on 4 vCPUs (AMD EPYC).", "r²SCAN+rVV10 relaxation in VASP, 6 runs (96 to 104 atoms): 268 to 739 s each on 16 vCPUs (AMD EPYC, Intel Xeon).", "r²SCAN response to a field in VASP, 4 runs (96 to 104 atoms): 901 to 1,893 s each on 16 vCPUs (AMD EPYC).", "r²SCAN+rVV10 force constants in VASP, 4 runs (96 to 104 atoms): 588 to 1,192 s each on 16 vCPUs (AMD EPYC).", "r²SCAN+rVV10 elastic constants in VASP, 6 runs (96 to 104 atoms): 375 to 1,231 s each on 16 vCPUs (AMD EPYC).", "HSE06 levels in VASP, 4 runs (96 to 104 atoms): 109 to 190 s each on 16 vCPUs (AMD EPYC).", "r²SCAN optical spectrum in VASP, 4 runs (96 to 104 atoms): 371 to 761 s each on 16 vCPUs (AMD EPYC).", "r²SCAN response to a field in VASP (again, by damped steps, as the Born charges had missed their sum rule), 2 runs (99 to 104 atoms): 1,239 to 1,521 s each on 16 vCPUs (AMD EPYC, Intel Xeon)."]}